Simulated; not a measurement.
{"formula": "CaCu2Zn5", "space_group": "Immm", "property": "orbital make-up of the electronic states", "method": {"name": "r²SCAN, with Löwdin's projections of the states", "program": "our DFT code", "known_error": "In our tests on 61 crystals, our DFT code and VASP agreed within 0.05 eV on a centre and 1 point on a share nine times in ten, but another choice of orbitals often changes a share by 10 to 60% of itself, and typically moves a centre by 0.1 eV, or by 0.3 for an early metal's d and 0.7 for a metal's p."}, "notes": ["Our DFT code projects the states on free atoms' orbitals, made orthogonal by Löwdin's method, and our own script averages over energy, so counts and shares are approximate.", "A shell's centre is the mean energy of the middle 80% of its filled states, over all its element's atoms, and its marks are the means around their 10% and 90% points. Its count includes its share of the bonds, so a formally empty shell has one too.", "In our tests against measurement (in arXiv:1505.05245 and arXiv:2007.11150), r²SCAN put the d states of Zn and Cd 1.6 to 3.2 eV too high.", "Energies are from the Fermi level, and states are counted down to −12 eV, or −17 for Zn 3d. A shell may have gaps between its marks, so its centre is a mean and needn't be a level. Weight in a distant band can pull a mark far out, and the centre too.", "Densities of states are of both spins, and are converged to about 5%, except beside narrow peaks and in dips. Those at the Fermi level are averaged over about 0.1 eV, so beside a steep edge they take in its tail.", "The empty d shell of Ca is projected on for the shares, and not for the counts.", "The d shell of Ca is wide enough to take in part of the neighbours' states, so its weight at the Fermi level can be too high."], "caution": "Some of these results are doubtful; see the notes after them.", "values": {"filled_shells": {"Cu 3d": {"electrons_per_atom": 9.8, "centre_eV": -3.34, "lower_mark_eV": -4.1, "upper_mark_eV": -2.7}, "Zn 3d": {"electrons_per_atom": 10.0, "centre_eV": -7.45, "lower_mark_eV": -8.0, "upper_mark_eV": -7.0}}, "states_at_the_fermi_level_per_eV_per_atom": 0.38, "mean_states_per_eV_per_atom_in_ranges_from_the_fermi_level": {"−1.5 to 0 eV": 0.35, "−0.3 to 0 eV": 0.38, "0 to 0.3 eV": 0.38, "0 to 1.5 eV": 0.32}, "shares_at_the_fermi_level_percent": {"Ca 3d": 20, "Cu 3d": 5, "Zn 3d": 1, "the rest": 74}, "states_at_the_fermi_level_per_eV_per_atom_of_its_element": {"Ca 3d": 0.62, "Cu 3d": 0.071, "Zn 3d": 0.007}}, "structure": {"cell": {"a": 3.863, "b": 7.178, "c": 9.434}, "sites": [["Ca", "2a", 0, 0, 0], ["Cu", "4j", 0.5, 0, 0.247], ["Zn", "2d", 0.5, 0, 0.5], ["Zn", "8l", 0, 0.1857, 0.35]], "relaxed_in": "r²SCAN", "starting_structure": "a calculated one from the Alexandria database"}, "ground_state": {"method": "r²SCAN", "program": "our DFT code", "energy_above_hull_meV_per_atom": 81, "magnetic_order": "none"}, "notes_on_the_results": {"notes": ["Within 1.5 eV of the Fermi level the density of states, per eV and atom and averaged over about 0.1 eV, is highest (0.39) at −0.15 eV. Within 1.5 eV of the Fermi level it is lowest (0.21) at +1.35 eV.", "The rest of the states lies in shells that aren't named, such as most elements' outer s, or in no orbital, as between the atoms. At the Fermi level it is so large that the named shells are a poor description. Most metals' empty p shells aren't projected on, so their neighbours' counts and shares take in part of that weight."]}, "run_times": {"this_property": ["Our DFT code, r²SCAN single point with density of states, 2 runs (8 atoms, 10×10×10 k-mesh, 19×19×19 k-mesh for the density of states): 47 to 54 s each on 16 vCPUs (AMD EPYC).", "Of these, the runs added for the analysis of the shells (methods run: r²SCAN) used 13 vCPU-minutes.", "Of these, the runs added for the analysis of the Fermi level (methods run: r²SCAN) used 14 vCPU-minutes.", "A calculation may also rest on runs that weren't added for it."]}}